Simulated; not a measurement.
{"formula": "Ca2BiF", "space_group": "P2_1/c", "property": "refractive index and optical absorption", "method": {"name": "r²SCAN with spin–orbit coupling, by independent particles, with the shift that would give HSE06's gap without the coupling, and without excitons, local fields or phonons", "program": "dft", "known_error": "In our tests it missed 15 measured gaps of compounds of Tl, Pb or Bi by 0.4 eV on average, mostly too low, and eight refractive indices were 4% too high."}, "notes": ["Each transition is smeared by 0.1 eV, which limits how well an onset is placed.", "The remaining notes are on the crystal's structure and ground state.", "Without spin–orbit coupling, the gap in r²SCAN+rVV10 of a compound of Pb, Bi or Po can be far wider than the real one, as it is in PbTe and Bi₂Te₃.", "With spin–orbit coupling a gap in r²SCAN+rVV10 is usually too narrow, so it needn't be nearer the real one than the gap without."], "structure": {"cell": {"a": 9.001, "b": 6.67, "c": 7.064, "beta": 101.91}, "sites": [["Ca", "4e", 0.0428, 0.2398, 0.3807], ["Ca", "4e", 0.3574, 0.5064, 0.2185], ["Bi", "4e", 0.2821, 0.5113, 0.688], ["F", "4e", 0.0993, 0.0449, 0.6561]], "relaxed_in": "r²SCAN+rVV10", "starting_structure": "a calculated one from the Alexandria database"}, "values": {"refractive_index_at_long_wavelengths": 2.9, "electronic_permittivity": 8.41, "refractive_index_at_589_nm": 3.57, "refractive_index_at_589_nm_by_polarisation": {"along b": 3.4, "at 9° from c": 3.51, "nearly perpendicular to the bc plane": 3.81}, "birefringence_at_long_wavelengths": 0.108, "birefringence_at_589_nm": 0.412, "abbe_number": null, "onset_of_direct_absorption_at_1_per_μm_eV": 1.34, "onset_above_band_gap_eV": 0.2, "onset_of_direct_absorption_at_10_per_μm_eV": 1.94, "direct_absorption_at_589_nm_per_μm": 19, "efficiency_of_an_ideal_solar_cell_0.5_μm_thick_by_direct_absorption_percent": 28.4}, "ground_state": {"method": "r²SCAN+rVV10", "program": "dft", "energy_above_hull_meV_per_atom": 18, "magnetic_order": "none"}, "notes_on_the_results": {"notes": ["Every transition is moved up by 0.05 eV, which without the coupling would make the least direct gap 1.56 eV, as in HSE06. The coupling narrows r²SCAN's least direct gap by 0.37 eV, to 1.14 eV, which the shift makes 1.19 eV. It narrows r²SCAN's band gap by 0.42 eV, and the same change turns the 1.56 eV in HSE06 into 1.14 eV.", "Some polarisation reaches 1 per μm at 1.29 eV, and at 1.60 eV all of them do, a spread of 0.31 eV. The first polarisation lies at 6° from c and the last at 5° from a, 89° apart.", "Up to 8 eV, the mean ε₂, smoothed by 0.1 eV, has a peak of 11 at 3.2 eV.", "Light of 589 nm lies above the direct gap, so the index there is the real part of a complex one, which we haven't tested and which can change fast with the wavelength. The mean index doesn't rise from 656 nm to 486, where it is 3.56 and 3.50, so it has no Abbe number.", "Sunlight (AM1.5G) offers 42.9 mA/cm² above the band gap of 1.14 eV, of which a film 500 nm thick on a mirror, with no reflection at its front, absorbs 36.6. With only the radiative loss of a perfect absorber with that gap, a film's efficiency would be 28.4%.", "Without the coupling, by the same functional and shift, absorption would reach 1 per μm at 1.71 eV, which is 0.15 eV above its band gap of 1.56 eV; the spread between polarisations would be 0.41 eV; at 589 nm the absorption would be 13 per μm and the index 3.57; a film's efficiency would be 27.1%."]}, "run_times": {"this_property": ["r²SCAN single point (16 atoms, 24 k-points): 14 s on 4 vCPUs (AMD EPYC).", "r²SCAN single point (16 atoms, 90 k-points): 11 s on 16 vCPUs (AMD EPYC).", "r²SCAN single point with band energies (16 atoms, 24 k-points, bands at 74 k-points): 17 s on 16 vCPUs (AMD EPYC).", "r²SCAN single point with band energies, 2 runs (16 atoms, 24 k-points): 17 s (bands at 10 k-points) and 24 s (bands at 22 k-points) on 4 vCPUs (AMD EPYC).", "HSE06 single point with band energies (16 atoms, 40 k-points, bands at 4 k-points): 19 s on 32 vCPUs (AMD EPYC).", "r²SCAN+SOC single point with band energies (16 atoms, 24 k-points, with a search for the band edges over many further k-points): 27 s on 16 vCPUs (AMD EPYC).", "r²SCAN+SOC single point with independent-particle optics (16 atoms, 80 k-points, 640-point k-mesh for the optics, 398 bands): 12 min on 16 vCPUs (AMD EPYC).", "r²SCAN single point with independent-particle optics (16 atoms, 80 k-points, 640-point k-mesh for the optics, 199 bands): 68 s on 16 vCPUs (AMD EPYC).", "r²SCAN single point with independent-particle optics (16 atoms, 36 k-points, 18-point k-mesh for the optics, 199 bands, k·p interpolation between the k-points): 97 s on 4 vCPUs (AMD EPYC).", "Together these used 4.0 vCPU-hours."]}}